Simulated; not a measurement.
{"formula": "C8H21Cl2NOPdS2", "space_group": "P-1", "property": "refractive index and optical absorption", "method": {"name": "r²SCAN+rVV10 by independent particles, moved to HSE06's gap, without excitons, local fields, phonons or spin–orbit coupling", "program": "dft", "known_error": "In our tests on three crystals of molecules or rare-gas atoms the refractive index was 6 to 9% too high, partly because their relaxed cells are denser than the measured ones."}, "notes": ["If this gap lies between the filled and the empty d levels of Pd, excitations within that shell can absorb light far below it.", "The onsets rest on HSE06's gap, which is too narrow in such crystals, and leave out excitons, which lower a real edge and so take back much of that error, or reverse it. In our two tests, that gap lay 0.3 and 0.4 eV above the measured edge of absorption.", "Coordinates of k are in the reciprocal axes of the conventional cell.", "The remaining notes are on the crystal's structure and ground state.", "In a crystal of molecules, the gap in r²SCAN+rVV10 was typically 35 to 45% narrower than by G₀W₀ in our tests."], "structure": {"cell": {"a": 5.098, "b": 11.299, "c": 12.571, "alpha": 86.48, "beta": 89, "gamma": 77.21}, "sites": [["N", "2i", 0.207, 0.2691, 0.3577], ["H", "2i", -0.0053, 0.268, 0.855], ["H", "2i", 0.0284, 0.138, 0.4412], ["H", "2i", 0.0381, 0.8404, 0.698], ["H", "2i", 0.0518, 0.4271, 0.6345], ["H", "2i", 0.0858, 0.8135, 0.3848], ["H", "2i", 0.0879, 0.5285, 0.8574], ["H", "2i", 0.0849, 0.1277, 0.1297], ["H", "2i", 0.1189, 0.6313, 0.5554], ["H", "2i", 0.1537, 0.5282, 0.0642], ["H", "2i", 0.1581, 0.62, 0.6953], ["H", "2i", 0.1195, 0.9175, 0.0561], ["H", "2i", 0.1202, 0.9126, 0.1967], ["H", "2i", 0.2196, 0.1781, 0.62], ["H", "2i", 0.2483, 0.4861, 0.4255], ["H", "2i", 0.2484, 0.3229, 0.7815], ["H", "2i", 0.2595, 0.3109, 0.9222], ["H", "2i", 0.3044, 0.9628, 0.3438], ["H", "2i", 0.336, 0.2663, 0.4215], ["H", "2i", 0.3613, 0.0858, 0.0439], ["H", "2i", 0.4244, 0.8648, 0.1251], ["H", "2i", 0.5136, 0.0458, 0.4025], ["Pd", "2i", 0.4274, 0.2889, 0.2227], ["C", "2i", 0.014, 0.6224, 0.6313], ["C", "2i", 0.0377, 0.5384, 0.1382], ["C", "2i", 0.1033, 0.4893, 0.3618], ["C", "2i", 0.1164, 0.1528, 0.3626], ["C", "2i", 0.1247, 0.3328, 0.8536], ["C", "2i", 0.2331, 0.9313, 0.1255], ["C", "2i", 0.2726, 0.0608, 0.1194], ["C", "2i", 0.3561, 0.0513, 0.3433], ["O", "2i", 0.085, 0.129, 0.6294], ["S", "2i", 0.2979, 0.4962, 0.2394], ["S", "2i", 0.4821, 0.9194, 0.7832], ["Cl", "2i", 0.327, 0.6909, 0.9307], ["Cl", "2i", 0.4865, 0.7102, 0.4303]], "relaxed_in": "r²SCAN+rVV10", "starting_structure": "a measured one from the Crystallography Open Database"}, "values": {"refractive_index_at_long_wavelengths": 1.75, "electronic_permittivity": 3.07, "refractive_index_at_589_nm": 1.79, "refractive_index_at_589_nm_by_polarisation": {"at 28° from a": 1.71, "at 30° from c": 1.8, "nearly perpendicular to the ac plane": 1.86}, "birefringence_at_long_wavelengths": 0.111, "birefringence_at_589_nm": 0.145, "abbe_number": 27, "onset_of_direct_absorption_at_1_per_μm_eV": 3.98, "onset_above_band_gap_eV": 0.01, "onset_of_direct_absorption_at_10_per_μm_eV": 4.01, "direct_absorption_at_589_nm_per_μm": 0, "efficiency_of_an_ideal_solar_cell_0.5_μm_thick_by_direct_absorption_percent": 0.0}, "ground_state": {"method": "r²SCAN+rVV10", "program": "dft", "energy_above_hull_meV_per_atom": 93, "magnetic_order": "none"}, "notes_on_the_results": {"notes": ["Every transition is moved up by 1.09 eV, which makes the least direct gap 3.98 eV, as in HSE06. That is also its band gap, to within 0.02 eV.", "The transition across r²SCAN+rVV10's least direct gap, at a point near k = (0.48, 0.12, −0.26), is weak: its Kane energy 2|p|²/m is 0.06 eV, as a mean over polarisations. The first transition at that point whose mean Kane energy is 1 eV or more lies 1.39 eV higher. But absorption is strong just above that gap, so the transition across the least direct gap doesn't describe the edge.", "Some polarisation reaches 1 per μm at 3.98 eV, and at 4.19 eV all of them do, a spread of 0.21 eV. The first polarisation lies at 19° from b and the last at 35° from a, 87° apart.", "Up to 11 eV, the mean ε₂, smoothed by 0.1 eV, has 6 peaks, of which the lowest in energy and the most prominent are 1.4 at 4.1 eV, 2.0 at 5.4 eV, 3.4 at 6.0 eV and 3.1 at 9.7 eV."]}, "run_times": {"this_property": ["HSE06 single point with band energies (72 atoms, 12 k-points, bands at 6 k-points): 72 s on 32 vCPUs (Intel Xeon).", "r²SCAN+rVV10 single point with independent-particle optics (72 atoms, 32 k-points, 290 bands, k·p interpolation between the k-points): 85 s on 16 vCPUs (Intel Xeon).", "r²SCAN+rVV10 single point with independent-particle optics (72 atoms, 32 k-points, 1 k-point for the optics, 110 empty bands): 58 s on 16 vCPUs (Intel Xeon).", "Together these used 77 vCPU-minutes."]}}